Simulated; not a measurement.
{"series": "Te vacancy at the dislocations of ZnTe", "what_changes": "the dislocation", "about": "These values are gathered from the members' own records, and the series may have further members that aren't given here. A pair of members is compared in the methods that have both. The methods disagree on it if two put it in opposite orders, each by more than any stated margin, and it's otherwise too close to tell if one is within that margin. Signs are counted likewise. A percentage is null where the mean size is within the margin. Agreement between methods doesn't show that they're right.", "quantities": [{"quantity": "the binding energy at the best place found, with the Fermi level at mid-gap unless a note says otherwise, in eV (positive for attraction)", "methods_and_checks": ["Plane-wave PAW DFT, on periodic arrays of dislocations 1 to 4 nm apart. r²SCAN relaxed the structures, and the other methods are single points. This kind of calculation missed its small check against measurements. In Si, r²SCAN binds neutral O 44% and neutral B 90% more strongly than measured, and neutral Au 53% more weakly, though measurements average over sites. A weaker check of sites, mostly against images of nitride alloys, passed with 9 of 10: in eight cases in GaN, AlN and diamond (four from one experiment) r²SCAN puts the solute on the observed side of the core, as its size alone would, and in GaN it picks the dislocation that gathers more Al, but not the one that gathers more Mg. Binding energies in other hosts, and the charge levels, are unchecked."], "members": [{"member": "30° Shockley partial (Te core)", "note": "Its charge is +2 at the core and 0 in the perfect crystal. Its record lists doubts.", "r²SCAN": 1.7, "HSE06": 1.91, "dielectric-dependent r²SCAN hybrid": 1.85}, {"member": "30° Shockley partial (Zn core)", "note": "Its charge is −2 at the core and 0 in the perfect crystal. Its record lists doubts.", "HSE06": 0.9}, {"member": "perfect screw dislocation (glide set)", "r²SCAN": 1.51, "HSE06": 1.51, "dielectric-dependent r²SCAN hybrid": 1.54}]}]}